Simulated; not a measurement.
{"formula": "Mn5SiC", "space_group": "Cmcm", "property": "plasma frequency and Fermi velocity", "method": {"name": "r²SCAN", "program": "The DFT code and BoltzTraP2 26.3.1", "known_error": "In our tests on 28 metals, its plasma frequencies missed the measured ones by 13% in the median and were mostly too high, most of all in the magnets Fe and FeSn, at 1.7 and 2.6 times the measured."}, "notes": ["BoltzTraP2 interpolated the bands from 798 irreducible k-points. The sums over the Fermi surface are at 300 K, without spin–orbit coupling. The plasma frequency is Drude's, unscreened. All electrons are taken to have one mean free path λ, which isn't calculated. Correlations that make electrons heavier are left out.", "These are the figures of the magnetic order that is given, and can change much with that order.", "The remaining notes are on the crystal's structure and ground state.", "r²SCAN can give a metal moments that are too large, or that the real one lacks, and can choose the wrong order.", "r²SCAN's large moments on Mn made several metals' volumes over 5% too large in our tests."], "structure": {"cell": {"a": 10.192, "b": 8.13, "c": 7.548}, "sites": [["Mn", "4c", 0, 0.0425, 0.25], ["Mn", "4c", 0, 0.6364, 0.25], ["Mn", "8e", 0.3767, 0, 0], ["Mn", "8g", 0.1244, 0.3197, 0.25], ["Mn", "16h", 0.1475, 0.1628, 0.5595], ["Si", "8g", 0.2487, 0.0785, 0.25], ["C", "8f", 0, 0.3124, 0.0436]], "relaxed_in": "r²SCAN", "starting_structure": "a measured one from the Crystallography Open Database"}, "values": {"plasma_frequency_eV": 1.83, "rms_fermi_velocity_1e5_m_per_s": 1.58, "resistivity_times_mean_free_path_1e-16_ohm_m2": 26.3, "lowest_plasma_frequency_eV": 1.49, "highest_plasma_frequency_eV": 2.1, "resistivity_times_mean_free_path_along_best_axis_1e-16_ohm_m2": 21.3, "resistivity_times_mean_free_path_along_worst_axis_1e-16_ohm_m2": 38.0, "spin_polarisation_of_current_percent": 31}, "ground_state": {"method": "r²SCAN", "program": "dft", "energy_above_hull_meV_per_atom": 15, "magnetic_order": "ferrimagnetic"}, "notes_on_the_results": {"notes": ["The plasma frequency is 2.10 eV along b, 1.85 along c and 1.49 along a, with a root mean square of 1.83.", "The resistivity times λ is 21.3 × 10⁻¹⁶ Ω m² along b, 24.7 along c and 38.0 along a, with a harmonic mean of 26.3.", "The mean plasma frequency is 1.48 eV for the majority spin and 1.08 eV for the minority spin, which add in squares. In these sums the two spins have 0.38 and 0.19 states per eV and atom, with root-mean-square velocities of 1.56 and 1.61 × 10⁵ m/s. With one relaxation time, the current's spin polarisation is 31%, in favour of the majority spin.", "The remaining notes are on the crystal's structure and ground state.", "The crystal's relaxation began in space group Cmc2_1 with 28 atoms in the primitive cell, and ended within 0.03 Å of the higher symmetry of space group Cmcm."]}, "run_times": {"this_property": ["r²SCAN single point with band energies, 14 runs (28 atoms, 300 k-points, spin-polarised): from 2.1 min (bands at 50 k-points) to 5.7 min (bands at 200 k-points) on 16 vCPUs (AMD EPYC), summing to 53 min.", "BoltzTraP2, band interpolation and Boltzmann transport, 4 runs (28 atoms, 24 bands): from 5 s (50 irreducible k-points) to 8 s (798 irreducible k-points) on 4 vCPUs (AMD EPYC), summing to 25 s.", "Together these used 14 vCPU-hours."]}}